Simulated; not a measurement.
{"formula": "PbCu2O2", "space_group": "C2/c", "property": "relaxed structure and ground state", "method": {"name": "r²SCAN", "program": "dft", "spin_orbit_shift_from": {"band gap": "r²SCAN+SOC", "formation energy": "r²SCAN+SOC"}, "in_general": "The crystal is relaxed with density functional theory in a plane-wave PAW code, using r²SCAN, a meta-GGA functional, with spin. DFT starts from a learned potential's guess (PET-MAD or PET-OMat) where that lies near the starting structure, and from the starting structure too where the guess goes far. A few collinear magnetic orders are tried wherever a moment survives, and the relaxation keeps the starting symmetry unless such an order lowers it. All this is at 0 K, for perfectly ordered crystals, without zero-point energy, spin–orbit coupling, a Hubbard U or long-range dispersion forces.", "caveats": ["r²SCAN binds monovalent Cu in oxides too weakly against divalent Cu and the metal, by about 0.1 eV for each Cu atom in our test against measurement. So it makes Cu₂O unstable against CuO and Cu, though the real one is stable."]}, "notes": ["r²SCAN binds monovalent Cu in oxides too weakly against divalent Cu and the metal, by about 0.1 eV for each Cu atom in our test against measurement. So it makes Cu₂O unstable against CuO and Cu, though the real one is stable."], "values": {"volume_Å3_per_atom": 15.03, "density_g_per_cm3": 8.09, "formation_energy_eV_per_atom": -0.793, "cohesive_energy_eV_per_atom": 4.05, "band_gap_eV": 0.85, "least_direct_gap_eV": 0.99, "formation_energy_with_spin_orbit_eV_per_atom": -0.742, "band_gap_with_spin_orbit_eV": 0.75, "magnetic_order": "none"}, "structure": {"cell": {"a": 8.125, "b": 8.349, "c": 6.013, "beta": 132.51}, "sites": [["Pb", "4e", 0, 0.3769, 0.25], ["Cu", "4a", 0, 0, 0], ["Cu", "4c", 0.25, 0.25, 0], ["O", "8f", 0.1709, 0.1803, 0.2074]], "relaxed_in": "r²SCAN", "starting_structure": "a measured one from the Crystallography Open Database", "before_relaxation": {"space_group": "C2/c", "cell": {"a": 8.222, "b": 8.289, "c": 6.015, "beta": 132.62}, "sites": [["Pb", "4e", 0, 0.3725, 0.25], ["Cu", "4a", 0, 0, 0], ["Cu", "4c", 0.25, 0.25, 0], ["O", "8f", 0.1708, 0.1833, 0.2101]]}}, "measured": ["Measured at an unlisted temperature: a = 8.222 Å, b = 8.289 Å, c = 6.015 Å and β = 132.62° (Szillat and Teske, Zeitschrift für anorganische und allgemeine Chemie 620, 1307, 1994; COD 1535315). The relaxed volume is 0.3% smaller. In the measured cell, the relaxed fractional coordinates put every atom within 0.04 Å of its measured place."], "notes_on_the_results": {"notes": ["Relaxed PbCu₂O₂: space group C2/c, 10 atoms in the primitive cell, 15.03 Å³ per atom, 8.09 g/cm³", "Neighbours: Pb has 4 O (2 at 2.27 and 2 at 2.50 Å) [PbO₄, all to one side, with angles of 79, 85, 88 and 158°]. Cu1 has 2 O at 1.85 Å (180° apart) and 2 Cu at 2.91 Å. Cu2 has 2 O at 1.84 Å (180° apart) and 2 Cu at 2.91 Å. O has 2 Cu at 1.84 and 1.85 Å (104° apart) and 2 Pb at 2.27 and 2.50 Å. The shortest Pb–Cu distance is 3.40 Å and Pb–Pb 3.64 Å.", "Formation energy: −0.793 eV per atom, from fcc Pb (space group Fm-3m), fcc Cu (space group Fm-3m) and O₂ molecules.", "Magnetism: no moments survive from a start with parallel spins.", "Band gap (r²SCAN): 0.85 eV, indirect, from the zone-boundary point k = (0.5, 0.5, −0.5) to the zone-boundary point k = (0, 1, 0). The least direct gap is 0.99 eV, at the zone-boundary point k = (0, 1, 0). Here k is in the reciprocal axes of the conventional cell.", "Band gap in r²SCAN, with spin–orbit coupling: 0.75 eV, against 0.85 eV without it. With it the least direct gap is 0.89 eV.", "In r²SCAN the coupling raises the formation energy by 0.051 eV per atom, to −0.742."]}, "run_times": {"this_calculation": ["r²SCAN single point, 3 runs (10 atoms): from 7 s (245 k-points) to 8 s (60 k-points, spin-polarised) on 4 vCPUs, summing to 22 s.", "r²SCAN relaxation (10 atoms, 60 k-points, 7 steps): 9 s on 4 vCPUs (Intel Xeon 6975P-C).", "r²SCAN single point with band energies (10 atoms, 144 k-points, bands at 241 k-points): 10 s on 16 vCPUs (AMD EPYC).", "r²SCAN single point with band energies, 2 runs (10 atoms, 144 k-points): 13 s (bands at 59 k-points) and 13 s (bands at 15 k-points) on 4 vCPUs (AMD EPYC).", "r²SCAN+SOC single point with band energies, 2 runs (10 atoms, 75 k-points): 11 s (bands at 11 k-points) and 13 s (with a search for the band edges over many further k-points) on 16 vCPUs (AMD EPYC).", "Together these used 13 vCPU-minutes."]}}